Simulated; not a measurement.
{"material": "amorphous Si₆₄C₂₉O₇ at 2.610 g/cm³", "family": "covalent amorphous films", "design": {"base": "Si", "second": "O", "second_percent": 7, "third": "C", "third_percent": 29, "fourth": null, "fourth_percent": 0, "packing": 105}, "nominal_atomic_percent": {"C": 29.0, "O": 7.0, "Si": 64.0}, "method": "One cell of this glass, which learned potentials quenched from the melt and DFT then relaxed. One cell's values scatter about the glass's. Springs hindered gas molecules from forming while it was hot, and O from bonding to C or H. The density is an input. So fast a quench leaves far more dangling bonds than a real film has, and the composition may really crystallise or unmix. VASP then calculated the cells in r²SCAN+rVV10 at one k-point, without spin. A cell counts as relaxed if no force is over 0.15 eV/Å. A learned potential proposes how the ions follow a strain or a field, and directions in which it slides are pinned. That can leave one cell's modulus a fifth too high. The moduli are Voigt's averages, an upper bound. Neighbours are counted within 0.4 Å of the sum of their covalent radii but not across four-membered rings, and their means are over the atoms other than hydrogen. The mean bond length averages each kind of bond's median, and leaves out bonds to hydrogen. The formation energy is from the elements' crystals and molecules, whose runs had their own cutoff and k-meshes, with no correction. The electrons' responses are plain r²SCAN's. The spectrum is of independent electrons on a finer mesh, with the empty bands raised by HSE06's shift. The index is at 633 nm, from ε∞ in a finite field, with that spectrum's dispersion. A defect's absorption can pull a cell's index below √ε∞.", "check_against_measurements": {"summary": "Against measurements on deposited films, at their measured densities, this method's mean error, and its root-mean-square error in a change, were: Young's modulus 15% high and 31% (9 cases, and 4 with no value); index 31% high and 76% (10 cases, and 7 with no value); dielectric constant κ 4% low and 23% (13 cases, and 1 with no value). Over amorphous materials of all sorts, they were 1% high and 2% for 50 bond lengths, and 1% high and 13% for 53 coordination numbers. The index did no better than predicting no change. No formation energy or thermal conductivity was compared.", "properties": {"Young's modulus": {"bar": "missed, with an error in a change of 31%, against a bar of 22% and 143% for predicting no change", "least_change_taken_as_resolved": "37%"}, "dielectric constant κ": {"bar": "missed, with an error in a change of 23%, against a bar of 15% and 40% for predicting no change", "least_change_taken_as_resolved": "27%"}, "mean bond length": {"bar": "missed, with an error in a change of 2.7% among films, against a bar of 2% and 22% for predicting no change", "least_change_taken_as_resolved": "4%"}, "mean coordination number": {"bar": "missed, with an error in a change of 13% (15% among films), against a bar of 10% and 69% for predicting no change", "least_change_taken_as_resolved": "17%"}}, "failed": {"refractive index": "an error in a change of 76%, against a bar of 3.5% and 18% for predicting no change"}}, "doubts": ["Its gap in r²SCAN is under 0.25 eV on the spectrum's finer mesh, and defect levels often inflate such a cell's ε∞, which here is 10.5."], "atoms_in_the_cell": {"C": 29, "O": 7, "Si": 64}, "density_g_per_cm3": 2.61, "youngs_modulus_gpa": 188.768, "mean_coordination": 3.88, "mean_bond_length_angstrom": 2.043, "formation_energy_ev_per_atom": -0.107, "pressure_gpa": -3.118, "static_dielectric_constant": 14.181, "refractive_index": 3.269, "bulk_modulus_gpa": 104.155, "shear_modulus_gpa": 78.789, "electronic_dielectric_constant": 10.496, "hse06_gap_between_levels_at_gamma_ev": 0.564, "failures": [], "structure_from_the_learned_potential": {"cubic_cell_side_angstrom": 11.283, "positions_angstrom": {"C": [[1.541, 3.469, 10.631], [1.139, 6.546, 0.316], [11.172, 4.389, 1.88], [2.633, 2.963, 2.304], [1.059, 10.649, 6.889], [6.098, 2.316, 9.901], [3.612, 9.777, 10.533], [0.892, 8.558, 9.192], [3.394, 10.435, 5.274], [0.715, 9.759, 3.809], [3.457, 1.517, 11.057], [6.059, 0.156, 1.218], [3.762, 0.517, 8.142], [4.235, 7.349, 5.367], [7.563, 7.061, 9.797], [3.959, 3.565, 8.85], [0.686, 1.281, 1.282], [2.856, 5.496, 2.936], [10.66, 8.189, 6.166], [10.279, 7.555, 2.75], [3.153, 8.123, 2.48], [1.391, 2.522, 7.494], [0.883, 9.518, 0.802], [1.231, 1.272, 4.42], [3.063, 11.085, 2.25], [9.709, 7.985, 11.157], [10.181, 5.031, 10.074], [1.605, 5.626, 8.58], [1.037, 0.28, 9.719]], "O": [[1.322, 7.091, 4.445], [8.746, 5.705, 1.09], [4.15, 9.071, 7.701], [9.092, 5.122, 3.67], [5.977, 10.199, 8.958], [1.111, 3.953, 4.613], [2.121, 7.954, 6.78]], "Si": [[1.755, 0.634, 7.994], [6.988, 1.092, 11.073], [11.04, 5.279, 8.371], [9.944, 6.499, 6.747], [9.542, 2.763, 5.769], [1.969, 9.583, 2.326], [4.986, 6.165, 6.863], [4.07, 4.1, 2.709], [11.156, 7.931, 1.009], [3.527, 8.808, 6.225], [4.983, 3.835, 7.322], [4.098, 11.249, 0.645], [10.625, 1.561, 4.045], [8.837, 4.961, 5.287], [1.477, 4.265, 3.008], [5.712, 3.24, 4.001], [1.68, 9.857, 10.369], [1.526, 1.592, 10.931], [10.316, 10.633, 3.279], [5.872, 7.47, 4.46], [7.926, 1.447, 6.73], [7.1, 2.918, 8.402], [4.321, 1.827, 9.406], [0.781, 8.933, 7.315], [7.481, 9.125, 4.979], [10.349, 8.752, 9.614], [0.043, 8.108, 4.317], [4.361, 10.21, 8.862], [5.988, 0.94, 3.129], [4.625, 5.062, 0.672], [6.626, 0.068, 5.303], [1.795, 7.016, 9.836], [3.106, 3.257, 0.508], [10.627, 2.521, 1.846], [9.015, 6.286, 10.832], [6.534, 5.282, 5.136], [2.825, 6.627, 1.299], [7.449, 10.612, 9.564], [1.514, 10.852, 5.145], [6.794, 9.575, 1.439], [8.72, 8.959, 2.974], [2.367, 6.053, 6.923], [9.054, 9.151, 6.657], [9.377, 3.349, 9.517], [5.79, 6.547, 9.289], [7.923, 8.67, 10.846], [1.997, 1.297, 2.636], [5.003, 8.636, 2.643], [10.448, 11.247, 9.869], [5.342, 4.202, 9.969], [11.0, 10.985, 1.079], [2.898, 6.972, 3.976], [1.799, 2.71, 5.527], [2.143, 3.82, 8.861], [4.278, 10.681, 3.61], [4.393, 0.422, 6.303], [9.051, 11.132, 7.946], [3.96, 7.802, 10.525], [10.859, 3.044, 7.656], [0.378, 4.797, 0.074], [9.215, 1.783, 0.004], [4.148, 2.599, 5.576], [8.664, 7.626, 8.344], [9.815, 5.706, 2.363]]}}, "structure_relaxed_by_dft": {"cubic_cell_side_angstrom": 11.283, "positions_angstrom": {"C": [[1.553, 3.483, 10.631], [1.154, 6.555, 0.312], [11.171, 4.398, 1.871], [2.614, 2.96, 2.302], [1.015, 10.678, 6.88], [6.1, 2.31, 9.88], [3.607, 9.81, 10.529], [0.87, 8.59, 9.185], [3.385, 10.413, 5.284], [0.706, 9.768, 3.794], [3.464, 1.53, 11.065], [6.053, 0.147, 1.213], [3.76, 0.511, 8.14], [4.235, 7.3, 5.416], [7.56, 7.045, 9.802], [3.947, 3.566, 8.883], [0.679, 1.283, 1.272], [2.847, 5.493, 2.948], [10.645, 8.213, 6.166], [10.27, 7.555, 2.745], [3.181, 8.136, 2.506], [1.418, 2.533, 7.478], [0.895, 9.517, 0.794], [1.239, 1.273, 4.407], [3.064, 11.086, 2.246], [9.715, 7.975, 11.156], [10.191, 5.022, 10.072], [1.627, 5.645, 8.576], [1.038, 0.31, 9.72]], "O": [[1.306, 7.098, 4.424], [8.736, 5.706, 1.086], [4.133, 9.047, 7.73], [9.099, 5.095, 3.645], [5.975, 10.163, 8.969], [1.091, 3.951, 4.608], [2.093, 7.951, 6.783]], "Si": [[1.757, 0.65, 7.986], [6.983, 1.085, 11.057], [11.062, 5.261, 8.354], [9.987, 6.496, 6.743], [9.566, 2.763, 5.759], [1.974, 9.584, 2.323], [5.129, 6.137, 6.819], [4.042, 4.087, 2.745], [11.182, 7.914, 0.998], [3.536, 8.784, 6.245], [4.922, 3.869, 7.35], [4.083, 11.248, 0.633], [10.635, 1.561, 4.042], [8.885, 4.966, 5.268], [1.464, 4.272, 2.998], [5.706, 3.235, 4.0], [1.682, 9.885, 10.36], [1.543, 1.612, 10.933], [10.314, 10.637, 3.282], [5.883, 7.444, 4.476], [7.935, 1.468, 6.729], [7.09, 2.943, 8.38], [4.311, 1.826, 9.405], [0.764, 8.962, 7.318], [7.456, 9.11, 4.979], [10.337, 8.748, 9.612], [0.028, 8.12, 4.311], [4.353, 10.211, 8.869], [5.987, 0.929, 3.148], [4.709, 5.025, 0.761], [6.638, 0.077, 5.313], [1.8, 7.044, 9.838], [3.124, 3.277, 0.508], [10.618, 2.529, 1.843], [9.016, 6.266, 10.823], [6.604, 5.271, 5.104], [2.918, 6.629, 1.26], [7.444, 10.591, 9.566], [1.504, 10.851, 5.137], [6.767, 9.558, 1.432], [8.722, 8.964, 2.97], [2.179, 6.051, 6.838], [9.013, 9.138, 6.662], [9.394, 3.34, 9.495], [5.776, 6.512, 9.305], [7.917, 8.65, 10.861], [1.996, 1.292, 2.623], [5.005, 8.637, 2.695], [10.448, 11.278, 9.869], [5.323, 4.204, 10.014], [11.03, 10.973, 1.083], [2.898, 6.962, 3.979], [1.805, 2.715, 5.51], [2.15, 3.833, 8.859], [4.261, 10.679, 3.624], [4.395, 0.418, 6.317], [9.027, 11.122, 7.944], [3.936, 7.833, 10.592], [10.871, 3.024, 7.656], [0.395, 4.811, 0.07], [9.207, 1.791, 11.281], [4.158, 2.607, 5.584], [8.639, 7.615, 8.321], [9.823, 5.704, 2.35]]}}, "run_times": ["melt and quenches on learned NEPs in LAMMPS, and an anneal on PET-MAD-S 1.6, 6 runs (100 atoms): 3,267 to 4,605 s each on 4 vCPUs (AMD EPYC, Intel Xeon).", "r²SCAN+rVV10 relaxation in VASP, 6 runs (100 atoms): 281 to 550 s each on 16 vCPUs (AMD EPYC, Intel Xeon).", "r²SCAN response to a field in VASP, 3 runs (100 atoms): 1,074 to 1,686 s each on 16 vCPUs (AMD EPYC, Intel Xeon).", "r²SCAN+rVV10 force constants in VASP, 3 runs (100 atoms): 410 to 743 s each on 16 vCPUs (AMD EPYC, Intel Xeon).", "r²SCAN+rVV10 elastic constants in VASP, 6 runs (100 atoms): 646 to 1,112 s each on 16 vCPUs (AMD EPYC, Intel Xeon).", "HSE06 levels in VASP, 4 runs (100 atoms): 109 to 145 s each on 16 vCPUs (AMD EPYC, Intel Xeon).", "r²SCAN optical spectrum in VASP, 4 runs (100 atoms): 263 to 665 s each on 16 vCPUs (AMD EPYC, Intel Xeon).", "r²SCAN response to a field in VASP, with no result: 52 s on 16 vCPUs (AMD EPYC)."]}